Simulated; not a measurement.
{"formula": "CdZnO2", "space_group": "Pmn2_1", "property": "elastic stiffness", "method": {"name": "r²SCAN, from the stresses under strains of about 1% with the atoms relaxed, at 0 K", "program": "dft", "known_error": "In our tests of r²SCAN on semiconductors and insulators without moments, the bulk modulus was typically 6% from the measured one (167 crystals), and the shear modulus 4%, mostly too high (57)."}, "notes": ["The constants are the independent ones, in Voigt's notation, with x along a and y in the plane of a and b.", "The first three moduli are a polycrystal's, as Hill's means of Reuss's and Voigt's bounds, and they give the sound speeds and the Debye temperature. The hydrostatic bulk modulus is a single crystal's, in the limit of zero pressure. The minimum conductivity is Cahill's estimate of what vibrations alone would carry in the same solid fully disordered, at high temperature, and isn't the crystal's.", "An elastically stable crystal can still have unstable vibrations.", "The remaining notes are on the crystal's structure and ground state.", "The gap of an oxide of Zn, Cd, In or tetravalent Sn in r²SCAN is often half the real one."], "caution": "Some of these results are doubtful; see the notes after them.", "structure": {"cell": {"a": 3.366, "b": 6.925, "c": 4.734}, "sites": [["Cd", "2a", 0, 0.1399, 0], ["Zn", "2a", 0, 0.6143, 0.0076], ["O", "2a", 0, 0.3991, 0.7321], ["O", "2a", 0, 0.8571, 0.7968]], "relaxed_in": "r²SCAN", "starting_structure": "a calculated one from the Alexandria database"}, "values": {"bulk_modulus_GPa": 123, "shear_modulus_GPa": 26.0, "young_modulus_GPa": 72.9, "poisson_ratio": 0.4, "elastically_stable": true, "elastic_constants_GPa": {"C11": 166, "C12": 84.5, "C13": 105, "C22": 194, "C23": 127, "C33": 130, "C44": 46.3, "C55": 40.8, "C66": 13.1}, "density_g_per_cm3": 6.31, "hydrostatic_bulk_modulus_GPa": 122, "bulk_modulus_bounds_GPa": [122, 125], "shear_modulus_bounds_GPa": [20.4, 31.6], "universal_anisotropy_index": 2.8, "bulk_over_shear_modulus": 4.74, "young_moduli_along_x_y_z_GPa": [76.1, 66.9, 28.1], "linear_compressibilities_along_x_y_z_per_TPa": [2.61, 1.05, 4.56], "longitudinal_sound_speed_km_per_s": 5.0, "transverse_sound_speed_km_per_s": 2.03, "mean_sound_speed_km_per_s": 2.3, "debye_temperature_K": 285, "minimum_lattice_thermal_conductivity_W_per_m_K": 0.88}, "ground_state": {"method": "r²SCAN", "program": "dft", "energy_above_hull_meV_per_atom": 66, "magnetic_order": "none"}, "notes_on_the_results": {"notes": ["The crystal is so anisotropic that its polycrystal's shear modulus, and what follows from that, is only a rough guide.", "The remaining notes are on the crystal's structure and ground state.", "Another structure of this formula, one from Alexandria in space group Pna2_1, lies 25 meV per atom below the crystal."]}, "run_times": {"this_property": ["r²SCAN relaxation in a fixed cell for the elastic constants, 6 runs (8 atoms, 2,800 k-points): from 3.1 min (4 steps) to 5.0 min (5 steps) on 16 vCPUs (AMD EPYC), summing to 25 min."]}}